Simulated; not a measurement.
{"formula": "RbNa2NpI6", "space_group": "R3", "property": "relaxed structure and formation energy", "method": {"name": "r²SCAN+U (U = 1 eV on Np)", "program": "dft", "known_error": "On 18 oxides and halides of Np and Pu in our tests, each left out of the fit of its elements' energies, it missed measured formation enthalpies by 0.04 eV per atom on average, but, partly against estimated enthalpies, it put some halides 0.05 to 0.27 too low."}, "notes": ["A learned potential took the relaxation's first steps, and DFT finished it. No distortion of lower symmetry was looked for, except any that an order of spins or orbitals brings, so the crystal may be unstable against one.", "The values with spin–orbit coupling rest on a further run, with no atom moved and the spins started along c. All the others leave it out.", "The hull is built from a list of measured and predicted phases of these elements, in the same method. Most of those were relaxed by a learned potential and then loosely by DFT, which in a few left the potential's cell as it was.", "The energies of the metals with a U, and of O₂, F₂ and Cl₂, each have a shift that is fitted to measured formation enthalpies.", "In our tests on halides, partly against estimated enthalpies, the method favoured trivalent Np too much, by up to 0.25 eV per atom, which bears on the energy above the hull.", "A label such as Na1 counts that element's sites, in the structure's order.", "The formation energy is relative to bcc Rb, bcc Na, Np's fitted energy and solid I₂.", "Our list of phases has no other structure of this formula, so none was compared.", "The moments on neptunium are the spins alone, without the orbital moment, which opposes the spin and is usually as large or larger. The real moments on neptunium, and their order, may be quite different, or they may vanish.", "Neptunium has no stable isotope, so this crystal is radioactive.", "The formation energy isn't corrected for spin–orbit coupling.", "In our tests on NpO₂ and PuO₂, the gap in r²SCAN+U was 0.9 to 1.4 eV too narrow (against the measured gaps in McCleskey et al., J. Appl. Phys. 113, 013515, 2013).", "r²SCAN+U can choose the wrong magnetic order, or give one to a crystal that really has none."], "caution": "Some of these results are doubtful; see the notes after them.", "values": {"formation_energy_eV_per_atom": -1.506, "energy_above_hull_meV_per_atom": 28, "band_gap_eV": 2.71, "gap_is_direct": true, "least_direct_gap_eV": 2.71, "density_g_per_cm3": 4.24, "volume_Å3_per_atom": 44.25, "magnetic_order": "ferromagnetic", "kind_of_order_is_decided_in_this_method": false, "net_moment_μB_per_formula_unit": 4.0, "band_gap_with_spin_orbit_eV": 2.65, "dimensions_of_bonding": 3, "is_polar": true, "nearest_neighbours_Å": {"Np–I": 3.15, "Na–I": 3.18, "Rb–I": 3.57}, "neighbours": {"Rb": "6 I (3 at 3.57 and 3 at 3.75 Å) [RbI₆ octahedron, angles 78 to 107°]", "Na1": "6 I (3 at 3.18 and 3 at 3.29 Å) [NaI₆ octahedron, angles 82 to 97°]", "Na2": "6 I (3 at 3.24 and 3 at 3.30 Å) [NaI₆ octahedron, angles 79 to 98°]", "Np": "6 I at 3.15 Å [NpI₆ octahedron, angles 83 to 97°]", "I1": "1 Np at 3.15 Å, 2 Na at 3.24 and 3.29 Å and 1 Rb at 3.75 Å", "I2": "1 Np at 3.15 Å, 2 Na at 3.18 and 3.30 Å and 1 Rb at 3.57 Å"}, "lowest_mixture_of_other_formulas": [{"formula": "NaI", "space_group": "Fm-3m", "share_of_atoms": 0.4, "formation_energy_eV_per_atom": -1.484, "structure_is_from": "the Materials Project"}, {"formula": "Rb2NpI5", "space_group": "Pnma", "share_of_atoms": 0.4, "formation_energy_eV_per_atom": -1.625, "structure_is_from": "Alexandria"}, {"formula": "NpI3", "space_group": "Cmcm", "share_of_atoms": 0.2, "formation_energy_eV_per_atom": -1.453, "structure_is_from": "the Materials Project"}], "energy_above_that_mixture_meV_per_atom": 28}, "structure": {"cell": {"a": 8.211, "c": 22.736}, "sites": [["Rb", "3a", 0, 0, 0], ["Na", "3a", 0, 0, 0.1934], ["Na", "3a", 0, 0, 0.7071], ["Np", "3a", 0, 0, 0.5191], ["I", "9b", 0.009, 0.3376, 0.1128], ["I", "9b", 0.0758, 0.7293, 0.2746]], "relaxed_in": "r²SCAN+U (U = 1 eV on Np)", "before_relaxation": {"source": "a calculated one from the Alexandria database", "space_group": "R3", "cell": {"a": 8.26, "c": 22.998}, "sites": [["Rb", "3a", 0, 0, 0], ["Na", "3a", 0, 0, 0.1935], ["Na", "3a", 0, 0, 0.7079], ["Np", "3a", 0, 0, 0.5196], ["I", "9b", 0.0141, 0.3427, 0.1133], ["I", "9b", 0.0782, 0.728, 0.2739]]}}, "notes_on_the_results": {"notes": ["Through its 6 I, Na1 shares edges with 3 Np, and corners with 6 Na (Na–I–Na 128 to 150°). Through its 6 I, Na2 shares a face with 1 Np, and corners with 6 Na (Na–I–Na 128 to 150°) and 3 Np. Through its 6 I, Np shares a face with 1 Na, edges with 3 Na, and corners with 3 Na. That count leaves out Rb.", "The magnetic order is undecided, since the lowest states are too close to rank with confidence. The spins lie 8.2 Å or more apart and hardly couple, so they would be paramagnetic at all but the lowest temperatures.", "The gap depends on the order: in r²SCAN+U and on the same k-points, another state, with opposed spins and no net moment, has a gap that is 0.06 eV wider.", "Occupations of the f shells' natural orbitals, out of 1 for each spin, with U = 1 eV on Np: Np, majority 1.00 × 4, 0.04 × 2, 0.01 and minority 0.03 × 3, 0.01 × 3, 0.00. These 5f orbitals are found without spin–orbit coupling, which would mix them, so the real states are combinations of them.", "The electrons with a U may settle in several states, and this is the lowest that a search found in this cell.", "The band gap is direct, at Γ. Both edges of the gap belong to the majority spin. The conduction bands are as low at a point near k = (0.2, 0.13, 1.27), to within 0.01 eV. Here k is in the reciprocal axes of the conventional cell."]}, "run_times": {"relaxation_and_ground_state": ["The learned potential PET-OMat, first guess at the structure, which DFT may not use (10 atoms): 9 s on 4 vCPUs (Intel Xeon).", "r²SCAN+U single point, 7 runs (spin-polarised): from 36 s (10 atoms, 25 k-points, light settings) to 2.4 min (20 atoms, 16 k-points, light settings) on 4 vCPUs (Intel Xeon), summing to 7.9 min.", "r²SCAN+U single point, 2 runs (20 atoms, 16 k-points, spin-polarised, light settings): 78 to 83 s each on 16 vCPUs (Intel Xeon).", "r²SCAN+U search for the lowest filling of the orbitals, 2 runs (10 atoms, 9 k-points, spin-polarised, light settings): 31 to 38 s each on 4 vCPUs (Intel Xeon).", "r²SCAN+U relaxation, 4 runs (spin-polarised): from 2.6 min (10 atoms, 25 k-points, 8 steps) to 9.4 min (20 atoms, 54 k-points, 2 steps) on 16 vCPUs (Intel Xeon), summing to 19 min.", "r²SCAN+U single point with band energies, 2 runs (10 atoms, 108 k-points, spin-polarised): 92 s (bands at 44 k-points) and 96 s (bands at 18 k-points) on 16 vCPUs (Intel Xeon).", "r²SCAN+U single point with band energies (10 atoms, 16 k-points, bands at 16 k-points, spin-polarised): 89 s on 4 vCPUs (Intel Xeon).", "r²SCAN+U+SOC single point with band energies (10 atoms, 16 k-points, bands at 16 k-points): 86 s on 16 vCPUs (Intel Xeon).", "Together these used 7.6 vCPU-hours."]}}